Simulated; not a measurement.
{"formula": "C9H10N4O3", "space_group": "P-1", "property": "band gap", "method": {"name": "HSE06, without phonons or spin–orbit coupling, but for the values that name the coupling", "program": "dft", "known_error": ""}, "notes": ["Coordinates of k are in the reciprocal axes of the conventional cell."], "structure": {"cell": {"a": 6.541, "b": 7.155, "c": 11.135, "alpha": 89.52, "beta": 74.79, "gamma": 69.53}, "sites": [["C", "2i", 0.0571, 0.2646, 0.0459], ["C", "2i", 0.09, 0.1962, 0.828], ["C", "2i", 0.1425, 0.7636, 0.1424], ["C", "2i", 0.1765, 0.6947, 0.9257], ["C", "2i", 0.1886, 0.2094, 0.923], ["C", "2i", 0.229, 0.1363, 0.6945], ["C", "2i", 0.2749, 0.712, 0.0198], ["C", "2i", 0.3795, 0.0277, 0.3726], ["C", "2i", 0.429, 0.8182, 0.3959], ["H", "2i", 0.0302, 0.4302, 0.368], ["H", "2i", 0.1328, 0.2776, 0.1199], ["H", "2i", 0.1163, 0.1387, 0.6364], ["H", "2i", 0.1209, 0.8099, 0.4947], ["H", "2i", 0.2198, 0.772, 0.2162], ["H", "2i", 0.2554, 0.5839, 0.7492], ["H", "2i", 0.3414, 0.5841, 0.4612], ["H", "2i", 0.3705, 0.1757, 0.9006], ["H", "2i", 0.4053, 0.8287, 0.7224], ["H", "2i", 0.4561, 0.6796, 0.9948], ["O", "2i", 0.189, 0.3441, 0.3623], ["O", "2i", 0.2411, 0.4642, 0.6347], ["O", "2i", 0.317, 0.6393, 0.8085], ["N", "2i", 0.1763, 0.1579, 0.3939], ["N", "2i", 0.2828, 0.7292, 0.4426], ["N", "2i", 0.3492, 0.2722, 0.6429], ["N", "2i", 0.4186, 0.9467, 0.6725]], "relaxed_in": "r²SCAN+rVV10", "starting_structure": "a measured one from the Crystallography Open Database"}, "values": {"band_gap_eV": 3.9, "gap_type": "indirect", "valence_top_at": "zone-boundary point k = (0.5, 0, 0)", "conduction_bottom_at": "zone-boundary point k = (0, 0, 0.5)", "least_direct_gap_eV": 3.98, "least_direct_gap_at": "zone-boundary point k = (0, 0, 0.5)", "band_gap_with_spin_orbit_eV": 3.9}, "ground_state": {"method": "r²SCAN+rVV10", "program": "dft", "energy_above_hull_meV_per_atom": 316, "band_gap_eV": 3.06, "magnetic_order": "none"}, "notes_on_the_results": {"notes": ["Spin–orbit coupling doesn't change the gap in r²SCAN on this structure, and so is taken not to change HSE06's."]}, "run_times": {"this_property": ["HSE06 single point with band energies (52 atoms, 12 k-points, bands at 7 k-points): 27 s on 16 vCPUs (Intel Xeon).", "r²SCAN single point, 2 runs (52 atoms): 13 s (24 k-points) and 24 s (90 k-points) on 16 vCPUs (Intel Xeon).", "r²SCAN single point with band energies, 2 runs (52 atoms, 24 k-points): 20 s (bands at 31 k-points) and 50 s (bands at 115 k-points) on 16 vCPUs.", "r²SCAN+SOC single point with band energies (52 atoms, 24 k-points, with a search for the band edges over many further k-points): 33 s on 16 vCPUs (Intel Xeon).", "Together these used 45 vCPU-minutes.", "Of these, the runs added for a study of the band edges with spin–orbit coupling (methods run: r²SCAN, r²SCAN+SOC) used 37 vCPU-minutes.", "A calculation may also rest on runs that weren't added for it."]}}